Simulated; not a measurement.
{"formula": "HfO2", "space_group": "P4_2/nmc", "property": "phonon spectrum", "method": {"name": "harmonic phonons by finite displacements in r²SCAN", "program": "The DFT code for the forces and phonopy 4.13 for the interpolation, with our own scripts for the force constants and sums", "known_error": "In our tests of r²SCAN on insulators without moments, the highest optical frequency at Γ, without any longitudinal shift, was typically 1.3% from the measured one (91 crystals) and the entropy at 298 K 1.2% (62), with nine in ten within about 6 and 4%, but one soft polar mode was 30% too low."}, "notes": ["The force constants are from frozen waves at 10 distinct wavevectors, on a superlattice that is at least 14 Å across.", "The LO–TO splitting is from Born charges and ε∞ found by perturbation theory with r²SCAN.", "The optical frequencies at Γ are without the shift of the longitudinal modes.", "The sums over the modes are given whether or not the crystal survives to each temperature, and leave out anharmonicity and thermal expansion.", "An instability between the calculated wavevectors could be missed, as could a weak one to a uniform strain.", "The Debye temperature is that of a Debye spectrum with the same mean frequency, and can lie far from the usual one, which rests on the sound waves.", "A negative frequency is an imaginary one.", "Wavevectors q are in the reciprocal axes of the conventional cell.", "The values leave out spin–orbit coupling.", "The remaining notes are on the crystal's structure and ground state.", "The gap in r²SCAN is typically 20 to 30% too narrow, by our tests."], "caution": "Some of these results are doubtful; see the notes after them.", "values": {"has_imaginary_modes": false, "highest_frequency_cm-1": 733, "optical_frequencies_at_gamma_cm-1": [59, 59, 102, 102, 222, 314, 319, 447, 447, 465, 465, 604, 662, 676, 676], "highest_longitudinal_frequency_at_gamma_cm-1": 724, "frequencies_at_zone_boundary_cm-1": {"Z": [27, 27, 45, 45, 108, 108, 165, 165, 415, 415, 489, 489, 501, 501, 641, 641, 675, 675], "A": [58, 58, 141, 141, 185, 185, 185, 185, 293, 293, 477, 477, 477, 477, 628, 628, 721, 721], "M": [66, 66, 140, 140, 170, 170, 175, 175, 269, 269, 379, 379, 559, 559, 610, 610, 733, 733], "X": [80, 80, 114, 114, 193, 193, 284, 284, 335, 335, 381, 381, 577, 577, 589, 589, 707, 707], "R": [86, 86, 114, 114, 199, 199, 325, 325, 338, 338, 461, 461, 527, 527, 591, 591, 696, 696]}, "dispersion_cm-1": {"(ζ, 0, 0)": {"ζ = 0": [0, 0, 0, 59, 102, 102, 222, 228, 314, 319, 447, 447, 465, 604, 662, 676, 676, 724], "ζ = 1/8*": [22, 33, 68, 101, 114, 120, 214, 235, 314, 318, 439, 447, 475, 601, 632, 672, 695, 722], "ζ = 1/4*": [51, 54, 97, 119, 154, 199, 201, 248, 315, 320, 416, 441, 502, 594, 596, 657, 706, 716], "ζ = 3/8*": [69, 83, 90, 134, 180, 195, 263, 275, 304, 344, 381, 417, 543, 577, 585, 629, 709, 709], "ζ = 1/2": [80, 80, 114, 114, 193, 193, 284, 284, 335, 335, 381, 381, 577, 577, 589, 589, 707, 707]}, "(ζ, ζ, 0)": {"ζ = 0": [0, 0, 0, 59, 102, 102, 222, 228, 314, 319, 447, 447, 465, 604, 662, 676, 676, 724], "ζ = 1/8*": [32, 37, 106, 109, 115, 128, 216, 222, 313, 316, 435, 440, 487, 599, 616, 666, 704, 725], "ζ = 1/4": [68, 71, 119, 154, 162, 163, 211, 214, 299, 324, 376, 409, 544, 579, 584, 641, 720, 728], "ζ = 3/8*": [76, 85, 123, 147, 167, 167, 194, 244, 256, 282, 361, 383, 566, 567, 593, 619, 729, 732], "ζ = 1/2": [66, 66, 140, 140, 170, 170, 175, 175, 269, 269, 379, 379, 559, 559, 610, 610, 733, 733]}, "(0, 0, ζ)": {"ζ = 0": [0, 0, 0, 59, 59, 102, 102, 222, 314, 447, 447, 465, 465, 604, 620, 662, 676, 676], "ζ = 1/8*": [-4, -4, 45, 58, 58, 104, 104, 219, 334, 441, 441, 469, 469, 598, 622, 660, 676, 676], "ζ = 1/4*": [-20, -20, 62, 62, 89, 105, 105, 208, 385, 430, 430, 478, 478, 579, 627, 655, 676, 676], "ζ = 3/8*": [-15, -15, 58, 58, 107, 107, 130, 191, 420, 420, 445, 486, 486, 546, 634, 648, 676, 676], "ζ = 1/2": [27, 27, 45, 45, 108, 108, 165, 165, 415, 415, 489, 489, 501, 501, 641, 641, 675, 675]}}, "density_of_states": {"bin_width_cm-1": 40, "percent_of_modes": [1, 6, 9, 8, 10, 5, 3, 5, 4, 5, 6, 4, 3, 5, 7, 6, 2, 8, 3]}, "mean_frequency_cm-1": 358, "mean_frequency_by_element_cm-1": {"Hf": 150, "O": 462}, "debye_temperature_of_the_mean_frequency_K": 687, "widest_gap_cm-1": 0, "zero_point_energy_meV_per_atom": 66.6, "vibrational_free_energy_meV_per_atom": {"50 K": 66, "100 K": 64, "200 K": 54, "298 K": 36, "600 K": -55, "1000 K": -230}, "vibrational_entropy_J_per_K_mol_atoms": {"50 K": 1.9, "100 K": 6.1, "200 K": 14.1, "298 K": 20.9, "600 K": 35.8, "1000 K": 47.9}, "isochoric_heat_capacity_J_per_K_mol_atoms": {"50 K": 3.8, "100 K": 8.5, "200 K": 15.1, "298 K": 18.9, "600 K": 23.0, "1000 K": 24.2}, "isochoric_specific_heat_at_298_K_J_per_g_K": 0.269, "mean_on_site_force_constant_N_per_m": {"Hf": 342, "O": 232}, "rms_displacement_along_one_axis_at_298_K_Å": null, "rms_displacement_along_one_axis_at_0_K_Å": null, "rms_displacement_by_axis_at_298_K_Å": null}, "measured": ["Measured on HfO2 (P21/c): Debye temperature 484 K (polycrystal, from elastic constants, from sonic-resonance elastic moduli).", "Measured on HfO2 (phase not stated): heat capacity 60.3 J/(mol K) (298 K).", "Measured on HfO2 (phase not stated): heat capacity 60.27 J/(mol K).", "Measured on HfO2 (phase not stated): heat capacity 60.25 J/(mol K) (298.15 K).", "Measured on HfO2 (monoclinic, P21/c): highest zone-centre phonon 774 cm⁻¹ (highest Raman-active mode, Raman spectroscopy).", "Measured on HfO2 (P21/c): highest zone-centre phonon 773 cm⁻¹ (Raman scattering).", "Measured on HfO2 (monoclinic, P21/c): standard entropy 59.4 J/(mol K) (298 K).", "Measured on HfO2 (monoclinic, P21/c): standard entropy 14.18 cal/(mol K) (298 K)."], "structure": {"origin_choice": 2, "cell": {"a": 3.577, "c": 5.202}, "sites": [["Hf", "2a", 0.75, 0.25, 0.75], ["O", "4d", 0.25, 0.25, 0.0539]], "relaxed_in": "r²SCAN", "starting_structure": "a calculated one from the Materials Project"}, "ground_state": {"method": "r²SCAN", "program": "dft", "energy_above_hull_meV_per_atom": 48, "magnetic_order": "none"}, "notes_on_the_results": {"notes": ["No mode is imaginary at the wavevectors that were calculated. Between them the interpolation dips to 20i cm⁻¹ in a few modes, which is probably its own error. Calculated directly at q = (0, 0, 1/3), where it gave 20i, the lowest mode is 23 cm⁻¹.", "The zone's boundary is listed only where a wave doubles the cell. The softest mode there has 93% of its kinetic energy on Hf, and moves the atoms mostly perpendicular to c. Hf moves furthest.", "The spectrum has no gap wider than 6 cm⁻¹.", "The displacements are unsettled and may be far off, and the sums at 50 to 200 K are less sure than the rest, since they rest on the longest waves, which the interpolation makes too soft.", "The dispersion's lines are in the reciprocal axes of the conventional cell, and run from Γ up to the wave that doubles the primitive cell. A point with * is interpolated, which is least sure for the lowest branches, and can make a real mode imaginary. At ζ = 0 the longitudinal modes have their shift for that direction. Here the interpolation may well make the lowest modes too soft.", "The remaining notes are on the crystal's structure and ground state.", "The crystal lies 48 meV per atom above another structure of this formula, a measured one (COD 1528988) in space group P2_1/c."]}, "run_times": {"this_property": ["r²SCAN single point, 22 runs: from 4 s (6 atoms, 150 k-points) to 62 s (12 atoms, 128 k-points) on 4 vCPUs, summing to 15 min.", "r²SCAN single point, 17 runs (24 atoms, 64 k-points): 22 to 39 s each on 16 vCPUs, summing to 9.0 min.", "r²SCAN DFPT permittivity and Born charges with their ground state (6 atoms, 150 k-points, 600-point k-mesh for the field's response in a reduced basis): 66 s on 4 vCPUs (AMD EPYC).", "phonopy, phonon spectrum and thermal properties from given force constants (6 atoms): 2 s on 4 vCPUs (AMD EPYC).", "phonopy, phonon density of states from given force constants (6 atoms): 2 s on 4 vCPUs (AMD EPYC).", "phonopy, phonon dispersion from given force constants (6 atoms): 2 s on 4 vCPUs (AMD EPYC).", "Together these used 3.5 vCPU-hours."]}}